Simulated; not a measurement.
{"formula": "Mg2CdS3", "space_group": "Fdd2", "property": "surface energy and band edges", "of": {"face": "(1 3 2)", "terminations": ["Mg2CdS3, with Mg2CdS3 at 2.03 Å beneath it as cut", "Mg2CdS3, with Mg2CdS3 at 2.03 Å beneath it as cut"]}, "method": {"name": "r²SCAN on a slab, with HSE06 for the band edges that are marked so", "program": "dft", "known_error": "In our tests on ten faces, ionisation energies were on average 0.4 eV off in HSE06 and 0.8 in r²SCAN, and up to 1.1 and 1.7 too low (MgO), and seven faces' affinities 0.3 and 0.4 eV off on average, and up to 0.9 and 1.2; the surface energy is untested."}, "notes": ["The band edges are the crystal's own, and leave out the face's states in the gap, which either side may hold.", "The cut breaks 5.7 Mg–S (2.44 to 2.46 Å) and 2.9 Cd–S (2.54 to 2.55 Å) bonds per nm², for the two new faces together.", "The slab's two sides end in the same planes, but their atoms may lie differently, so its energy and stress are their means, and any pair of numbers has one for each.", "The slab is bare and stoichiometric. A learned potential (PET-OMat) chose its cut and starting positions, from which r²SCAN relaxed it, with its middle held. A reconstruction may have been missed.", "The remaining notes are on the crystal's structure and ground state.", "The gap in r²SCAN is typically 20 to 30% too narrow, by our tests."], "values": {"mean_surface_energy_J_per_m2": 0.61, "ionisation_energy_eV": [6.66, 6.66], "electron_affinity_eV": [3.58, 3.58], "ionisation_energy_hse06_eV": [7.04, 7.04], "electron_affinity_hse06_eV": [3.47, 3.47], "filled_surface_states_above_valence_top_eV": 0.13, "mean_tensile_surface_stress_averaged_over_directions_N_per_m": 0.0, "outer_atoms_move_out_from_slab_middle_A": [{"S": 0.11, "Cd": -0.42, "Mg": -0.37}, {"S": 0.11, "Cd": -0.42, "Mg": -0.37}]}, "structure": {"cell": {"a": 8.102, "b": 24.308, "c": 11.464}, "sites": [["Mg", "8a", 0, 0, 0], ["Mg", "8a", 0, 0, 0.4994], ["Mg", "16b", 0.0008, 0.166, 0.4989], ["Cd", "16b", 0.0007, 0.3319, 0.4992], ["S", "16b", 0.0003, 0.2464, 0.3703], ["S", "16b", 0.0077, 0.0814, 0.8751], ["S", "16b", 0.0073, 0.4171, 0.8775]], "relaxed_in": "r²SCAN", "starting_structure": "a calculated one from the Alexandria database", "slab": {"atoms": 216, "thickness_A": 18.2, "surface_cell": {"a": 17.19, "b": 17.19, "gamma": 109.5}}}, "ground_state": {"method": "r²SCAN", "program": "dft", "energy_above_hull_meV_per_atom": 21, "magnetic_order": "none"}, "run_times": {"this_property": ["The learned potential PET-OMat, first guess at the structure, which DFT may not use (24 atoms): 7 s on 4 vCPUs (Intel Xeon).", "The learned potential PET-OMat, screening and relaxations of candidate slabs, 4 runs: from 12 s (at most 128 atoms) to 7.8 min (at most 128 atoms, 14 faces) on 16 vCPUs (AMD EPYC), summing to 11 min.", "r²SCAN relaxation in a fixed cell, 2 runs (cell with vacuum, 4 steps): 56 s (24 atoms, 9 k-points) and 3.2 min (72 atoms, 4 k-points) on 4 vCPUs (Intel Xeon 6975P-C).", "r²SCAN relaxation in a fixed cell, 3 runs (cell with vacuum): from 24 s (48 atoms, 9 k-points, 5 steps) to 2.4 min (120 atoms, 4 k-points, 5 steps) on 16 vCPUs, summing to 4.2 min.", "r²SCAN relaxation in a fixed cell (144 atoms, 1 k-point, cell with vacuum, 4 steps): 6 s on one H100 GPU.", "r²SCAN single point, 6 runs: from 17 s (24 atoms, 4 k-points, cell with vacuum) to 1.9 min (72 atoms, 4 k-points, cell with vacuum) on 4 vCPUs, summing to 5.0 min.", "r²SCAN single point, 7 runs (cell with vacuum): from 23 s (72 atoms, 2 k-points) to 4.1 min (216 atoms, 4 k-points) on 16 vCPUs, summing to 13 min.", "r²SCAN single point with band energies, 3 runs (cell with vacuum): from 93 s (48 atoms, 9 k-points, bands at 20 k-points) to 29 min (216 atoms, 4 k-points, bands at 14 k-points) on 16 vCPUs (Intel Xeon), summing to 39 min.", "r²SCAN single point with band energies (24 atoms, 15 k-points, bands at 1 k-point): 33 s on 4 vCPUs (Intel Xeon).", "HSE06 single point (24 atoms, 15 k-points): 22 s on 16 vCPUs (AMD EPYC).", "HSE06 single point, 3 runs (cell with vacuum): from 20 s (24 atoms, 4 k-points) to 5.5 min (144 atoms, 1 k-point) on 16 vCPUs (Intel Xeon), summing to 7.8 min.", "Together these used 21 vCPU-hours and 6 s of an H100.", "These runs were for 3 cuts of its faces together."]}}